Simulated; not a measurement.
{"formula": "Sr2ZnO3", "space_group": "Pnma", "property": "point defect", "of": {"defect": "Zn vacancy"}, "method": {"name": "HSE06 supercell at one k-point, with the atoms held where r²SCAN left them after a search in PBEsol, and corrected for its size", "program": "VASP 6.6.1, with our DFT code for the band gap and the permittivities, and pydefect 0.10.1 for the correction", "known_error": "This sort of defect wasn't checked systematically, but donors' levels deeper than 0.1 eV were 0.3 eV from measured ones on average, and anion vacancies' 0.5 eV; it binds localised holes less deeply than our study in r²SCAN, by up to 2 eV in the widest gaps."}, "notes": ["Charges from +4 to −2 were calculated, in a supercell of 96 atoms whose images lie 10.0 Å apart. There, at one mean-value k-point, away from Γ, VASP relaxed 38 defect structures with PBEsol, and then, with r²SCAN, the best at each charge that the defect held. A relaxation stops, often at its first step in the second functional, once it is predicted to gain under 4 meV more in the first or 8 meV in the second, and that gain is counted. One that runs out of steps may have up to 50 meV left. The size correction (after Kumagai and Oba) uses a static permittivity of 12.6 to 13.7 by axis.", "At a charge of 0 or above, the vacancy's holes can bond the anions around it in many ways. So further starting structures brought those anions together, or moved one towards the empty site. The most promising new structures, if any, were also relaxed in r²SCAN, and count where it finds them clearly lower. A still lower one isn't ruled out.", "Only the nearest neighbours are listed, so longer bonds may be left out.", "The remaining notes are on the crystal's structure and ground state.", "The gap in r²SCAN is typically 20 to 30% too narrow, by our tests."], "caution": "Some of these results are doubtful; see the notes after them.", "structure": {"cell": {"a": 7.222, "b": 3.485, "c": 13.917}, "sites": [["Sr", "4c", 0.0912, 0.25, 0.2175], ["Sr", "4c", 0.2196, 0.25, 0.9514], ["Zn", "4c", 0.1121, 0.25, 0.6248], ["O", "4c", 0.0197, 0.25, 0.4], ["O", "4c", 0.1655, 0.25, 0.7667], ["O", "4c", 0.363, 0.25, 0.5711]], "relaxed_in": "r²SCAN", "starting_structure": "a guess, made by putting other elements into another crystal's structure, and relaxing or resizing it with learned potentials"}, "values": {"host_band_gap_eV": 4.3, "stable_charges": [2, 0, -2], "further_charges_may_be_stable": true, "transition_levels": [{"charges": "+2/0", "above_valence_band_eV": 0.64, "below_conduction_band_eV": 3.65}, {"charges": "0/-2", "above_valence_band_eV": 1.1, "below_conduction_band_eV": 3.2}]}, "ground_state": {"method": "r²SCAN", "program": "our DFT code", "energy_above_hull_meV_per_atom": 6, "magnetic_order": "none"}, "notes_on_the_results": {"notes": ["VASP then ran HSE06 on eight of the defect's structures and on the perfect cell, with the atoms held. Those are the states that were stable in r²SCAN or might become so, and the hybrid hasn't tested any other charge. The valence-band top is the perfect cell's highest level, moved by r²SCAN's step from its k-point to the true top, and the gap of 4.3 eV is HSE06's by our DFT code.", "As the Fermi level rises through the gap, the defect's charge goes from +2 to 0, then −2. (+2/0) lies 0.64 eV above the valence-band top and 3.65 eV below the conduction-band bottom. It takes more than one electron at once (negative U), and there the charge +1 lies 0.24 eV higher. (0/−2) lies 1.10 eV above the valence-band top and 3.20 eV below the conduction-band bottom. It takes more than one electron at once, but there the charge −1 lies 0.05 eV higher, so near that a negative U isn't shown.", "Counting from the valence-band top, the study from r²SCAN's energies, in the same gap, has (+2/+1) at 0.48 eV; (+1/−1) unsettled at 0.65 eV; (−1/−2) at 1.44 eV. That study's energy at a charge of −1 isn't plain r²SCAN's, whose self-interaction tends to spread a carrier. The trapped hole's energy is taken from its orbital, as calculated in the same structure without that carrier.", "At a charge of −2, its 4 nearest O (at first 1.96 to 2.02 Å away) move about 0.25 Å outwards. At a charge of 0, its 4 nearest O (at first 1.96 to 2.02 Å away) move by up to 0.3 Å outwards and 0.7 Å inwards, and two O have formed a bond of 1.52 Å. At a charge of +2, one O atom nearby moves 1.8 Å, into the empty site, and then has 2 O at 1.46 to 1.50 Å.", "At a charge of +1, HSE06 leaves a force of 1.8 eV/Å, net of any in the perfect cell, on an atom of a localised state that misses being stable by 0.24 eV, so that state might gain up to some tenths of an eV by relaxing. With self-interaction taken out, the study in r²SCAN traps a hole 1.44 eV from the valence-band top, at a charge of −1. Methods can differ by half an eV or more on such a carrier, even on one structure.", "In the study in r²SCAN, the last hole at a charge of +2 is bound hardly more deeply, if at all, than one that traps itself in the perfect crystal, which gains 0.44 eV with its self-interaction avoided. So it may belong or pass to the host, and that charge may not be stable. HSE06 often makes so wide a gap too narrow, by a few tenths of an eV or, in the widest, by over 2 eV, so levels may lie further from one edge or both than is given, and one just inside the true gap may be missed."]}, "run_times": {"this_property": ["Our DFT code, r²SCAN single point (24 atoms, 30 k-points): 18 s on 4 vCPUs (AMD EPYC).", "Our DFT code, HSE06 single point (24 atoms, 24 k-points): 64 s on 16 vCPUs (AMD EPYC).", "Our DFT code, r²SCAN single point with band energies (24 atoms, 72 k-points, bands at 4 k-points): 26 s on 4 vCPUs (AMD EPYC).", "Our DFT code, r²SCAN DFPT Γ-point phonons, permittivity and Born charges with their ground state (24 atoms, 30 k-points, further k-points of its own for the field's response): 78 s on 16 vCPUs (AMD EPYC).", "pydefect, finite-size charge corrections, 49 runs: 2 to 8 s each on 4 vCPUs, summing to 2.4 min.", "Its runs, timed or not, include those on the perfect crystal, and the semilocal search for the defect's structures."]}}